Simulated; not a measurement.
{"formula": "LuCo(CO3)2", "space_group": "R-3", "property": "relaxed structure and formation energy", "method": {"name": "r²SCAN+U (U = 2.3 eV on Co)", "program": "dft", "known_error": "On oxides and halides with a U in our tests, it missed measured formation enthalpies by 0.03 eV per atom and volumes by 1% on average. Its competing phases and elements may have used any of our builds. Put on one zero, their energies agreed within 0.13 meV per atom in nine of ten, but about one magnetic run in fifty ended in another state."}, "notes": ["A learned potential took the relaxation's first steps, and DFT finished it. No distortion of lower symmetry was looked for, except any that an order of spins or orbitals brings, so the crystal may be unstable against one.", "The hull is built from a list of measured and predicted phases of these elements, in the same method. Most of those were relaxed by a learned potential and then loosely by DFT, which in a few left the potential's cell as it was.", "The energies of the metals with a U, and of O₂, F₂ and Cl₂, each have a shift that is fitted to measured formation enthalpies.", "Our list of phases has no other structure of this formula, so none was compared.", "Its gap is called direct or indirect in the zone of the magnetic cell, which is twice as large as the crystal's primitive cell and folds its bands.", "In our tests on oxides, the gap in r²SCAN with a U missed measured ones by 0.5 eV on average, and was about as often too wide as too narrow.", "r²SCAN+U can choose the wrong magnetic order, or give one to a crystal that really has none."], "structure": {"cell": {"a": 4.889, "c": 15.533}, "sites": [["Lu", "3a", 0, 0, 0], ["Co", "3b", 0, 0, 0.5], ["C", "6c", 0, 0, 0.2502], ["O", "18f", 0.0032, 0.2646, 0.7495]], "relaxed_in": "r²SCAN+U (U = 2.3 eV on Co)", "before_relaxation": {"source": "a calculated one from the Alexandria database", "space_group": "R-3", "cell": {"a": 4.919, "c": 15.749}, "sites": [["Lu", "3a", 0, 0, 0], ["Co", "3b", 0, 0, 0.5], ["C", "6c", 0, 0, 0.251], ["O", "18f", 0.0065, 0.2673, 0.7487]]}}, "values": {"formation_energy_eV_per_atom": -1.98, "energy_above_hull_meV_per_atom": 142, "band_gap_eV": 1.54, "gap_is_direct": false, "least_direct_gap_eV": 1.58, "density_g_per_cm3": 5.48, "volume_Å3_per_atom": 10.72, "magnetic_order": "antiferromagnetic", "kind_of_order_is_decided_in_this_method": true, "net_moment_μB_per_formula_unit": 0.0, "dimensions_of_bonding": 3, "is_polar": false, "nearest_neighbours_Å": {"C–O": 1.29, "Lu–O": 2.23, "Co–O": 2.25}, "neighbours": {"Lu": "6 O at 2.23 Å [LuO₆ octahedron]", "Co": "6 O at 2.25 Å [CoO₆ octahedron]", "C": "3 O at 1.29 Å", "O": "1 C at 1.29 Å, 1 Lu at 2.23 Å and 1 Co at 2.25 Å"}, "shortest_distances_of_other_pairs_Å": {"Lu–Co": 3.83}, "lowest_mixture_of_other_formulas": [{"formula": "CoCO3", "space_group": "R-3c", "share_of_atoms": 0.5, "formation_energy_eV_per_atom": -1.523, "structure_is_from": "the Materials Project"}, {"formula": "Lu2O2(CO3)", "space_group": "Cmcm", "share_of_atoms": 0.3, "formation_energy_eV_per_atom": -3.093, "structure_is_by_analogy": true}, {"formula": "Lu2(CO3)3", "space_group": "I2_13", "share_of_atoms": 0.175, "formation_energy_eV_per_atom": -2.471, "structure_is_by_analogy": true}, {"formula": "C", "share_of_atoms": 0.025}], "energy_above_that_mixture_meV_per_atom": 142}, "notes_on_the_results": {"notes": ["The lowest orders that were compared lie within 1 meV per magnetic atom of each other, so in this method the crystal would order only below about 10 K, if at all, unless other pairs of spins couple more strongly.", "Through its 6 O, Lu shares corners with 6 Co and 6 C. Through its 6 O, Co shares corners with 6 Lu and 6 C. Through its 3 O, C shares corners with 3 Lu and 3 Co.", "The formation energy is relative to hcp Lu (ferromagnetic in r²SCAN, unlike the real metal; the moments lower that metal by about 25 meV per Lu atom), Co's fitted energy, graphite and O₂'s fitted energy.", "Occupations of the d shells' natural orbitals, out of 1 for each spin, with U = 2.3 eV on Co: Co, majority 0.99 × 3, 0.98 × 2 and minority 0.98 × 2, 0.97, 0.04 × 2."]}, "run_times": {"relaxation_and_ground_state": ["The learned potential PET-OMat, first guess at the structure, which DFT may not use (10 atoms): 10 s on 4 vCPUs (AMD EPYC).", "r²SCAN+U single point, 6 runs: from 6 s (10 atoms, 4×4×4 k-mesh, light settings) to 26 s (20 atoms, 32 k-points, spin-polarised, light settings) on 4 vCPUs (Intel Xeon), summing to 83 s.", "r²SCAN+U single point, 3 runs (spin-polarised): from 9 s (10 atoms, 8×8×8 k-mesh) to 34 s (20 atoms, 256 k-points) on 16 vCPUs (Intel Xeon), summing to 54 s.", "r²SCAN+U relaxation (10 atoms, 98 k-points, spin-polarised, 7 steps): 13 s on 16 vCPUs (Intel Xeon).", "r²SCAN+U single point with band energies, 3 runs (20 atoms, 256 k-points, spin-polarised): from 42 s (bands at 69 k-points) to 88 s (bands at 186 k-points) on 16 vCPUs (Intel Xeon), summing to 3.0 min.", "Together these used 72 vCPU-minutes."]}}